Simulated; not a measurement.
{"formula": "Y8C4O3", "space_group": "C2/m", "property": "Bader charges", "method": {"name": "r²SCAN, with Bader's analysis of the density", "program": "our DFT code", "known_error": "In our tests on over 100 crystals, our DFT code's and VASP's mean charges of an element differed by 0.01 e in the median, and by about 0.3 e at most, in perchlorates, where our DFT code's match a calculation with all the electrons."}, "notes": ["Sites are numbered by element in the order of the structure's list, and are given only where an element's atoms differ by 0.05 e or more.", "A Bader charge is not an oxidation state: in a salt it's usually smaller, and in an alloy it also counts how the atoms share the space.", "Our own script averages the atoms' charges, and gives any maximum of the density on a bond between two like atoms of a non-metal or metalloid to those atoms.", "Electrons between the atoms, as in an electride, count as an atom's unless the density has a maximum there."], "structure": {"cell": {"a": 9.952, "b": 10.016, "c": 7.029, "beta": 134.77}, "sites": [["Y", "4g", 0, 0.2432, 0], ["Y", "4h", 0, 0.2536, 0.5], ["Y", "4i", 0.2462, 0, 0.4821], ["Y", "4i", 0.2459, 0, 0.9993], ["C", "2a", 0, 0, 0], ["C", "2d", 0, 0.5, 0.5], ["C", "4e", 0.25, 0.25, 0], ["O", "2c", 0, 0, 0.5], ["O", "4f", 0.25, 0.25, 0.5]], "relaxed_in": "r²SCAN", "starting_structure": "a calculated one from the Alexandria database"}, "values": {"mean_charges_e": {"Y": 1.77, "C": -2.24, "O": -1.54}, "charges_of_unlike_sites_e": {"Y1": 1.73, "Y2": 1.88, "Y3": 1.74, "Y4": 1.74, "C1": -2.23, "C2": -2.29, "C3": -2.22}, "mean_basin_volumes_Å3": {"Y": 15.0, "C": 19.3, "O": 15.0}, "electrons_outside_the_atoms_per_formula_unit": 0.6}, "ground_state": {"method": "r²SCAN", "program": "our DFT code", "energy_above_hull_meV_per_atom": 37, "magnetic_order": "none"}, "notes_on_the_results": {"notes": ["The density has maxima away from the nuclei, whose 0.60 electrons per formula unit belong to no atom.", "The basins leave out 3% of the cell, where the density is under 0.001 electrons per bohr³ or belongs to no atom."]}, "run_times": {"this_property": ["Our DFT code, r²SCAN single point with Bader charges (15 atoms, 7×7×7 k-mesh): 14 s on 16 vCPUs (AMD EPYC)."]}}